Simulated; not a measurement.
{"formula": "Ga2PuBr5", "space_group": "Fmmm", "property": "band gap", "method": {"name": "HSE06, without phonons or spin–orbit coupling", "program": "dft", "known_error": "In our tests HSE06 left no gap in two magnets that are measured to have one of about 1 eV or more."}, "notes": ["The calculation keeps the crystal's symmetry, so it could miss a gap that needs orbitals or charges to order, or atoms to pair.", "The remaining notes are on the crystal's structure and ground state.", "A partly filled 5f shell has several states in r²SCAN, and a calculation can end in one that is up to 0.1 eV per atom above the lowest, with another gap and another ranking of the magnetic orders. In our tests, r²SCAN's volumes for metals with moments on plutonium ran from 6% too small to 10% too large.", "The ground state's moments on plutonium are the spins alone, without the orbital moments that spin–orbit coupling brings. The real moments on plutonium, and their order, may be quite different, and in many such metals they vanish.", "DFT can miss strong correlation in the 5f bands of plutonium, so the real states at the Fermi level may be quite different.", "Without a U, r²SCAN+rVV10 can turn an insulating oxide or halide with moments into a metal.", "r²SCAN+rVV10 can give a metal moments that are too large, or that the real one lacks, and can choose the wrong order."], "caution": "The crystal's structure or ground state is in some doubt; see the notes after the results.", "values": {"band_gap_eV": 0.0}, "structure": {"cell": {"a": 5.572, "b": 12.585, "c": 16.601}, "sites": [["Ga", "8i", 0, 0, 0.2343], ["Pu", "4a", 0, 0, 0], ["Br", "4b", 0, 0, 0.5], ["Br", "16m", 0, 0.151, 0.1296]], "relaxed_in": "r²SCAN+rVV10", "starting_structure": "a calculated one from the Alexandria database"}, "ground_state": {"method": "r²SCAN+rVV10", "program": "dft", "energy_above_hull_meV_per_atom": 135, "band_gap_eV": 0.0, "band_gap_with_spin_orbit_eV": 0.0, "magnetic_order": "antiferromagnetic"}, "notes_on_the_results": {"notes": ["The bands touch, cross or nearly do, so any gap is under 0.05 eV.", "The band edges aren't followed once the gap has closed, so how far the bands overlap or have crossed is unknown.", "The remaining notes are on the crystal's structure and ground state.", "Spin–orbit coupling takes the ground state's density of states at the Fermi level from 0.02 to 0.54 per eV per atom. So large a change may come from a sharp peak, and is then unreliable."]}, "run_times": {"this_property": ["HSE06 single point with band energies, 2 runs (16 atoms, 24 k-points, bands at 7 k-points, spin-polarised): 11 to 35 min each on 32 vCPUs.", "PBEsol+U single point, 3 runs (16 atoms, 6 k-points, spin-polarised): 15 s to 1.7 min each on 4 vCPUs (Intel Xeon), summing to 2.4 min.", "PBEsol+U search for the lowest filling of the orbitals (16 atoms, 6 k-points, spin-polarised, light settings): 88 s on 4 vCPUs (Intel Xeon).", "Together these used 25 vCPU-hours."]}}